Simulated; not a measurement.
{"formula": "CaAgAuSn", "space_group": "F-43m", "property": "Mössbauer parameters", "of": {"nucleus": "119Sn"}, "method": {"name": "r²SCAN", "program": "dft", "known_error": "In our tests its isomer shifts missed 27 measured ones by 0.12 mm/s on average, and its splittings were typically a quarter off, and too large for tin(II)."}, "notes": ["The parameters are for atoms at rest. Velocities are for the γ ray of 23.87 keV.", "The isomer shift is against CaSnO₃ or SnO₂, from the density at the nucleus by a straight line that is fitted to the measured shifts of 27 sites. How well it ranks similar crystals hasn't been tested.", "The values leave out spin–orbit coupling."], "values": {"sites": {"Sn": {"isomer_shift_mm_per_s": 2.0, "quadrupole_splitting_mm_per_s": 0}}}, "structure": {"cell": {"a": 7.001}, "sites": [["Ca", "4a", 0, 0, 0], ["Ag", "4c", 0.25, 0.25, 0.25], ["Au", "4d", 0.75, 0.75, 0.75], ["Sn", "4b", 0.5, 0.5, 0.5]], "relaxed_in": "r²SCAN", "starting_structure": "a calculated one from the Open Quantum Materials Database"}, "ground_state": {"method": "r²SCAN", "program": "dft", "energy_above_hull_meV_per_atom": 137, "magnetic_order": "none"}, "notes_on_the_results": {"notes": ["By Löwdin's projections, Sn's valence shell holds 1.56 s and 3.23 p electrons. These counts move charge from anions to cations, so they compare only between sites with like neighbours, and to about 0.03 electron. In a few test crystals an s electron was worth about +3.6 mm/s of shift, and a p electron −0.4."]}, "run_times": {"this_property": ["r²SCAN single point with electric field gradients, 2 runs (4 atoms): 22 s (17×17×17 k-mesh) and 38 s (23×23×23 k-mesh) on 4 vCPUs (Intel Xeon).", "r²SCAN single point (4 atoms, 14×14×14 k-mesh): 33 s on 4 vCPUs (Intel Xeon).", "Together these used 6.2 vCPU-minutes."]}}